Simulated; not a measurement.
{"formula": "Sr6SnO8", "space_group": "Fm-3m", "property": "point defect", "of": {"defect": "Sn vacancy"}, "method": {"name": "r²SCAN supercell at one k-point, searched from several starting structures in PBEsol, corrected for its size, and set against HSE06's band edges", "program": "VASP 6.6.1, with our DFT code for the band edges and the permittivity, and pydefect 0.10.1 for the correction", "known_error": "This sort of defect wasn't checked systematically, but donors' levels deeper than 0.1 eV were 0.4 eV from measured ones on average, and anion vacancies' 0.6 eV, and localised holes were up to 0.8 eV too deep; formation energies were 0.5 eV off for Schottky and Frenkel pairs, nearly all in halides, and a like calculation of neutral oxygen vacancies was 0.8 eV off."}, "notes": ["The remaining notes are on the crystal's structure and ground state.", "The gap in r²SCAN is typically 20 to 30% too narrow, by our tests."], "caution": "Some of these results are doubtful; see the notes after them.", "values": {"host_band_gap_eV": 3.97, "stable_charges": null, "transition_levels": [{"charges": "+3/+1", "above_valence_band_eV": 0.92, "below_conduction_band_eV": 3.04}, {"charges": "+1/0", "above_valence_band_eV": null, "below_conduction_band_eV": null}, {"charges": "0/-1", "above_valence_band_eV": null, "below_conduction_band_eV": null}, {"charges": "-1/-2", "above_valence_band_eV": 1.55, "below_conduction_band_eV": 2.42}, {"charges": "-2/-3", "above_valence_band_eV": null, "below_conduction_band_eV": null}, {"charges": "-3/-4", "above_valence_band_eV": 2.75, "below_conduction_band_eV": 1.22, "kind": "hole localised at the defect"}], "formation_energy_with_fermi_level_at_valence_band_top_eV": {"+4": 3.24, "+3": 2.83, "+2": 3.82, "+1": 4.67, "0": null, "-1": 7.38, "-2": 8.93, "-3": 10.86, "-4": 13.61}, "formation_energy_with_fermi_level_in_mid_gap_eV": 4.91, "growth_for_these_energies": {"favours_the_defect": "most", "chemical_potentials_from_elements_at_0_K_eV": {"Sn": -4.39}, "in_equilibrium_with": ["the phases into which the crystal would decompose, in its place", "O₂ gas at 1000 K and 1 bar", "solid SrO from the Materials Project", "solid Sr₂SnO₄ from the Materials Project"]}, "opposite_growth": {"chemical_potentials_from_elements_at_0_K_eV": {"Sn": 0.0}, "in_equilibrium_with": ["the phases into which the crystal would decompose, in its place", "elemental Sn"], "adds_to_formation_energy_eV": 4.39}, "unpaired_electrons": {"+3": 1, "+1": 1, "0": 0, "-1": 1, "-2": 2, "-3": 1, "-4": 0}, "capture_of_a_carrier": {"charge_before": -1, "captures": "electron", "zero_phonon_line_eV": 2.42, "relaxation_energy_eV": 0.63, "mean_phonon_energy_meV": 38, "huang_rhys_factor": 16.4, "classical_barrier_to_nonradiative_capture_eV": 1.26, "emission_peak_if_radiative_eV": 1.79, "emission_width_at_300_K_eV": 0.46}}, "structure": {"cell": {"a": 10.135}, "sites": [["Sr", "24d", 0, 0.25, 0.25], ["Sn", "4a", 0, 0, 0], ["O", "8c", 0.25, 0.25, 0.25], ["O", "24e", 0.2105, 0, 0]], "relaxed_in": "r²SCAN", "starting_structure": "a calculated one, made by putting other elements into a structure from the Materials Project or the Crystallography Open Database and relaxing it with the learned potential PET-OMat"}, "ground_state": {"method": "r²SCAN", "program": "our DFT code", "energy_above_hull_meV_per_atom": 31, "magnetic_order": "none"}, "notes_on_the_results": {"notes": ["Charges from +4 to −4 were calculated, in a supercell of 60 atoms whose images lie 10.1 Å apart. There, at one mean-value k-point, away from Γ, VASP relaxed 55 defect structures with PBEsol, and then, with r²SCAN, the best at each charge that the defect held. A relaxation stops, often at its first step in the second functional, once it is predicted to gain under 4 meV more in the first or 8 meV in the second, and that gain is counted. One that runs out of steps may have up to 50 meV left. The size correction (after Kumagai and Oba) uses a static permittivity of 12.1.", "Aligned by the mean electrostatic potential, HSE06's valence-band top lies 0.79 eV below r²SCAN's, and its conduction-band bottom 0.28 eV above r²SCAN's, whose gap is 2.90 eV with the supercell's settings. These values leave out spin–orbit coupling, which hardly changes the ground state's gap. Unless it is said below, a deep level stays put while those edges move, so its depth changes by that edge's shift.", "The level (+3/+1) takes more than one electron at once, but there the charge +2 lies 0.08 eV higher, so near that a negative U isn't shown. The level (−2/−3) isn't settled, since if the localised hole comes out too deep, it comes out too near the valence band. The crossing (−2/−4) doesn't depend on that, and lies 2.34 eV above the valence-band top. At the level (−3/−4) the hole is localised on a single O (one with 4 Sr neighbours). Its energy is taken from the orbital that it empties, in the distorted cell with that orbital filled, since r²SCAN would spread it out, and moves with the valence-band top from r²SCAN to HSE06.", "At a charge of −4, its 6 nearest O (at first 2.13 Å away) move about 0.6 Å outwards. At a charge of −2, with two unpaired electrons and 91% of the atoms' spin on six O, its 6 nearest O (at first 2.13 Å away) move about 0.55 Å outwards. At a charge of −1, with one unpaired electron and 96% of the atoms' spin on six O, its 6 nearest O (at first 2.13 Å away) move about 0.5 Å outwards. At a charge of +1, with one unpaired electron and 75% of the atoms' spin on two O, one O atom nearby moves 2.8 Å, into the empty site, and then has 1 O at 1.49 Å, while one other O atom moves 1.9 Å, and 4 atoms have between them formed 2 O–O bonds of 1.49 to 1.52 Å. At a charge of +3, with one unpaired electron and 56% of the atoms' spin on two O, one O atom nearby moves 2.9 Å, into the empty site, and then has 1 O at 1.44 Å, while 2 other O atoms move 2.7 to 2.8 Å, and 6 atoms have between them formed 3 O–O bonds of 1.44 to 1.49 Å. At a charge of −3 the defect has the localised hole. 88% of its orbital is on one O. The O's 4 bonds to Sr, of 2.48 Å, lengthen by 0.13 Å.", "At a charge of 0 it or the atoms near it can rearrange, but the best such structure that was found misses being stable by 0.17 eV where it comes nearest: one O atom nearby moves 1.8 Å towards the site, and then has 2 O at 1.49 Å.", "These energies put the crystal 31 meV per atom above its competing phases of other formulas, so it is taken as level with them, which narrows the chemical potentials' range or fixes them.", "At a charge of −1 the defect can capture an electron from the conduction-band bottom, which frees 2.42 eV. The atoms then move, by 1.8 amu^½ Å in mass-weighted distance, and give 0.63 eV to phonons, so the emission peaks at 1.79 eV. Of that relaxation, 0.38 eV is the correction for the cell's size, mostly for the ions' polarisation beyond it. The motion and its forces are only those within the cell. By the forces that set off that motion, the phonons' mean energy is 38 meV, and so the Huang–Rhys factor is 16. That makes the band 0.37 eV wide at half its height in the cold, and 0.46 eV at 300 K. The two states' parabolas cross 1.3 eV up, which is the classical barrier to capture without light. Any error in HSE06's gap passes into these energies. Stiff modes rule the phonons' mean energy, so the Huang–Rhys factor is a lower bound. In our tests in GaN, this method's emission peaks were 0.15 to 0.9 eV too low.", "At a charge of 0 at least one starting structure didn't settle, or rearranged the whole cell, and is left out. At a charge of −2 or above, the vacancy's holes can bond the anions around it in many ways. So further starting structures brought those anions together, or moved one towards the empty site. The most promising new structures, if any, were also relaxed in r²SCAN, and count where it finds them clearly lower. A still lower one isn't ruled out.", "The closed shell at a charge of 0 came out unstable beside a stable open one, from whose structure it wasn't started. So a lower form or spin of it may have been missed, and its energy and levels aren't settled. With the Fermi level at the conduction-band bottom, Sr on Sn's site and a distant vacancy of Sr together cost 1.8 eV less, so there this vacancy may turn into such a pair. By this method a hole also traps itself in the perfect crystal, by 0.61 eV, so no more than the rest of its depth binds it to the defect.", "These numbers aren't settled, and are only for information. The charges that came out stable are +3, +1, −1, −2, −3 and −4. With the Fermi level at the valence-band top, the formation energy came out at 6.19 eV at a charge of 0. Counted from the valence-band top, the runs put the level (+1/−1) at 1.35 eV and the level (−2/−3) at 1.93 eV.", "O₂ is taken as no richer than at 1000 K and 1 bar, and all else is at 0 K. With the Fermi level less than 0.57 eV below the conduction-band bottom its energy is below zero, so it would form until it had pushed the Fermi level back.", "The size correction reaches 3.8 eV, so the energy at a charge of +4 and −4 is less sure. Each charge's spin was chosen at a k-point that splits degenerate levels, and in PBEsol unless another came close there, so a higher one may be the true one. Only the nearest neighbours are listed, so longer bonds may be left out. HSE06 often makes so wide a gap too narrow, by a few tenths of an eV or, in the widest, by over 2 eV, so levels may lie further from one edge or both than is given, and one just inside the true gap may be missed. The edges' error also passes into the formation energies of charged states, and of those with a shallow or localised carrier."]}, "run_times": {"this_property": ["Our DFT code, r²SCAN single point (15 atoms, 4×4×4 k-mesh): 11 s on 4 vCPUs (Intel Xeon 6975P-C).", "Our DFT code, HSE06 single point (15 atoms, 4×4×4 k-mesh): 19 s on 16 vCPUs (Intel Xeon 6975P-C).", "Our DFT code, r²SCAN single point with band energies (15 atoms, 4×4×4 k-mesh, bands at 4 k-points): 7 s on 4 vCPUs (Intel Xeon Platinum 8488C).", "Our DFT code, r²SCAN DFPT Γ-point phonons, permittivity and Born charges with their ground state (15 atoms, 4×4×4 k-mesh, further k-points of its own for the field's response): 35 s on 16 vCPUs (AMD EPYC).", "pydefect, finite-size charge corrections, 68 runs: 1 to 9 s each on 4 vCPUs, summing to 3.0 min.", "Its runs, timed or not, include those on the perfect crystal, and any on an element, but not those behind its hull of competing phases."]}}